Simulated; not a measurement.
{"formula": "BaCo(AsO4)2", "space_group": "R-3", "property": "magnetic ordering temperature, exchange couplings and magnons", "method": {"name": "r²SCAN+U (U = 2.3 eV on Co) fit to collinear orders' energies, with a classical Monte Carlo", "program": "The DFT code and UppASD 6.0.2", "known_error": "On oxides and fluorides with a U it was mostly too low, and came within a quarter of the measured ordering temperature for 7 of 9 in our first test but only 1 of 11 in a second, where it gave 0.1 to 2 times the measured one, and it was far too high for a ferromagnetic iodide."}, "notes": ["These values belong to the calculated collinear order, which may well not be the real one, and another order would have others.", "The couplings are from the energies of collinear orders, with the relaxed crystal held. 6 runs were made, in cells of up to 24 atoms. The k-meshes have 36 to 49 points.", "The model leaves out anisotropy, which can hold a collinear order against a small gain.", "The Curie–Weiss temperature is much rougher than an ordering temperature, and can have the wrong sign where couplings compete.", "A coupling's neighbours are the number of such pairs that an atom of its first site has, on average.", "With the same couplings, quantum spins S would have mean-field and Curie–Weiss temperatures (S + 1)/S times as large as these classical ones.", "With a U the couplings and magnons may still be too strong. Classical spins order too low, which can hide that in the temperature.", "The remaining notes are on the crystal's structure and ground state.", "In our tests on oxides, the gap in r²SCAN with a U missed measured ones by 0.5 eV on average, and was about as often too wide as too narrow.", "r²SCAN+U can choose the wrong magnetic order, or give one to a crystal that really has none."], "caution": "Some of these results are doubtful; see the notes after them.", "values": {"neel_temperature_K": null, "mean_field_temperature_K": null, "curie_weiss_temperature_K": -13, "model_keeps_the_order": false, "magnon_bandwidth_meV": null, "mean_spins_with_what_they_induce_μB": {"Co": 1.0}, "chief_couplings": [{"pair": "Co–Co", "distance_Å": 4.84, "neighbours": 6, "spins": "67% opposed", "J_meV": -0.56}]}, "structure": {"cell": {"a": 4.839, "c": 23.159}, "sites": [["Ba", "3a", 0, 0, 0], ["Co", "3b", 0, 0, 0.5], ["As", "6c", 0, 0, 0.2324], ["O", "6c", 0, 0, 0.3046], ["O", "18f", 0.0044, 0.3143, 0.4529]], "relaxed_in": "r²SCAN+U (U = 2.3 eV on Co)", "starting_structure": "a calculated one from the Alexandria database"}, "ground_state": {"method": "r²SCAN+U", "program": "dft", "energy_above_hull_meV_per_atom": 89, "magnetic_order": "antiferromagnetic"}, "notes_on_the_results": {"notes": ["They are fitted to E = −Σ J e·e over pairs of unit vectors, so a positive J favours parallel spins. There are 2 couplings, out to 8.2 Å, which take in those of longer bonds. Of the couplings, 1 is too small to tell from none, and taken as none. The fit misses the energies by 0.01 meV per spin, where those energies span 2.2 meV per spin.", "All of one atom's couplings add up to: Co +1.11 meV. In such a sum each counts as positive where it favours this order. In the model, parallel spins lie 2.2 meV per spin above this order, with the structure held.", "Cooled in UppASD, the model ends in a spiral or canted state, 0.28 meV per spin below this order. That gain is 33.3% of the cooled state's energy. In that state the Co–Co pairs at 4.84 Å that are parallel in this order have a mean cosine of −0.50, and the Co–Co pairs at 4.84 Å that are opposed in this order have a mean cosine of −0.50.", "In a classical Monte Carlo (UppASD) the cooled state orders at 2.0 K, against 6.4 K in mean field. Since that state isn't the collinear order that was calculated, neither of its temperatures is given as a value. In one direction its order has next to no stiffness, since its layers or chains are hardly coupled or since couplings cancel, and a lone layer or chain of such spins never quite orders. So the Monte Carlo's figure is only an estimate: the temperature at which the order spreads across the finite sample that was simulated, or across one of its layers. Whether and where the real crystal orders would depend on its anisotropy and on quantum fluctuations, which are left out."]}, "run_times": {"this_property": ["r²SCAN+U single point, 6 runs (24 atoms, spin-polarised): from 8 s (49 k-points) to 16 s (36 k-points) on 16 vCPUs (AMD EPYC), summing to 73 s.", "UppASD, classical Heisenberg Monte Carlo temperature scan with the model's ground state (2 spins and 6 couplings per cell, supercells of some thousands of spins): 78 s on 16 vCPUs (AMD EPYC).", "Together these used 40 vCPU-minutes."]}}